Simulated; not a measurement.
{"formula": "CuSbS2", "space_group": "Pnma", "property": "point defect", "of": {"defect": "Cu on Sb's site"}, "method": {"name": "r²SCAN+rVV10 supercell at one k-point, searched from several starting structures in PBEsol, corrected for its size, and set against HSE06's band edges", "program": "VASP 6.6.1, with our DFT code for the band edges and the permittivity, and pydefect 0.10.1 for the correction", "known_error": "This sort of defect wasn't checked systematically, but donors' levels deeper than 0.1 eV were 0.4 eV from measured ones on average, and anion vacancies' 0.6 eV; formation energies were 0.5 eV off for Schottky and Frenkel pairs, nearly all in halides, and a like calculation of neutral oxygen vacancies was 0.8 eV off."}, "notes": ["Charges from 0 to −4 were calculated, in a supercell of 64 atoms whose images lie 9.7 Å apart. There, at one mean-value k-point, away from Γ, VASP relaxed 14 defect structures with PBEsol, and then, with r²SCAN+rVV10, the best at each charge that the defect held. A relaxation stops, often at its first step in the second functional, once it is predicted to gain under 4 meV more in the first or 8 meV in the second, and that gain is counted. One that runs out of steps may have up to 50 meV left. The size correction (after Kumagai and Oba) uses a static permittivity of 15 to 38 by axis.", "Where Cu has a partly filled d or f shell, its levels are less sure, since r²SCAN misplaces such a shell.", "Only the nearest neighbours are listed, so longer bonds may be left out.", "The remaining notes are on the crystal's structure and ground state.", "r²SCAN+rVV10 puts Cu's and Ag's filled d levels too high, so such a compound's gap is typically 0.6 to 1.1 eV too narrow, and can close."], "caution": "Some of these results are doubtful; see the notes after them.", "structure": {"cell": {"a": 6.045, "b": 3.772, "c": 14.41}, "sites": [["Cu", "4c", 0.2458, 0.25, 0.1736], ["Sb", "4c", 0.2738, 0.25, 0.9364], ["S", "4c", 0.1216, 0.25, 0.3224], ["S", "4c", 0.378, 0.25, 0.5986]], "relaxed_in": "r²SCAN+rVV10", "starting_structure": "a measured one from the Crystallography Open Database"}, "values": {"host_band_gap_eV": 1.62, "stable_charges": [0, -1, -2, -4], "further_charges_may_be_stable": true, "transition_levels": [{"charges": "0/-1", "above_valence_band_eV": null, "below_conduction_band_eV": null}, {"charges": "-1/-2", "above_valence_band_eV": 0.2, "below_conduction_band_eV": 1.42}, {"charges": "-2/-4", "above_valence_band_eV": 1.23, "below_conduction_band_eV": 0.39}], "formation_energy_with_fermi_level_at_valence_band_top_eV": {"0": null, "-1": 1.94, "-2": 2.14, "-4": 4.59}, "formation_energy_with_fermi_level_in_mid_gap_eV": 0.52, "growth_for_these_energies": {"favours_the_defect": "most", "chemical_potentials_from_elements_at_0_K_eV": {"Cu": -0.25, "Sb": 0.0}, "in_equilibrium_with": ["solid Sb₂S₃ from the Materials Project", "solid Cu₉Sb₄S₁₂ (structure by analogy)"]}, "unpaired_electrons": {"-1": 1, "-2": 0, "-4": 0}}, "ground_state": {"method": "r²SCAN+rVV10", "program": "our DFT code", "energy_above_hull_meV_per_atom": 2, "magnetic_order": "none"}, "notes_on_the_results": {"notes": ["Aligned by the mean electrostatic potential, HSE06's valence-band top lies 0.56 eV below r²SCAN+rVV10's, and its conduction-band bottom 0.08 eV above r²SCAN+rVV10's, whose gap is 0.98 eV with the supercell's settings. These values leave out spin–orbit coupling, which hardly changes the ground state's gap. Unless it is said below, a deep level stays put while those edges move, so its depth changes by that edge's shift.", "The level (0/−1) isn't given: a further hole may well be held like the one before it, but this method can't show how deeply. The level (−2/−4) is where those two charges cross, but the charge −3 may be stable between them, since no state was found that holds its hole, but with a calculated band mass of 4.8 free-electron masses that would be bound too tightly for a hydrogen-like model. The charge of −2 may not be stable at all, since the state at a charge of −3 may lie lower. It isn't known whether the defect can turn positive. At a charge of −1 the hole has a wide orbital made of the band's own states, so that hole's energy is counted from the valence-band top, and moves with it from r²SCAN to HSE06.", "At a charge of −2, it has 3 S at 2.22 Å, where Sb had 3 S at 2.44 to 2.58 Å, and lies 1.0 Å off the site. At a charge of −1, with one unpaired electron, it has 3 S at 2.19 to 2.22 Å, where Sb had 3 S at 2.44 to 2.58 Å, and lies 1.1 Å off the site. At a charge of −4, it has 3 S at 2.22 Å, where Sb had 3 S at 2.44 to 2.58 Å, and lies 1.1 Å off the site.", "These energies put the crystal 2 meV per atom above its competing phases of other formulas, which is within the functional's error, so it is taken as level with them, which narrows the chemical potentials' range or fixes them.", "The following capture's numbers are only for information, and aren't settled, since a carrier has a wide orbital, which so small a cell confines. At a charge of −1 the defect can capture an electron from the conduction-band bottom, which frees 1.42 eV. The atoms then move, by 1.2 amu^½ Å in mass-weighted distance, and give 0.09 eV to phonons, so the emission peaks at 1.33 eV. Of that relaxation, 0.06 eV is the correction for the cell's size, mostly for the ions' polarisation beyond it. The motion and its forces are only those within the cell. They relax too little within the cell for the phonons' energy to be told from noise, but by a classical estimate the band is 0.16 eV wide at half its height at 300 K. As it came, that energy is 24 meV, for a Huang–Rhys factor of 3.8, which is only for information. The two states' parabolas cross 4.8 eV up, which is the classical barrier to capture without light. Any error in HSE06's gap passes into these energies.", "These further numbers aren't settled. With a calculated band mass of 4.8 free-electron masses, a hydrogen-like model would bind the hole at a charge of −3 by roughly 2.4 eV, though it doesn't hold for so tight an orbit.", "These numbers aren't settled, and are only for information. With the Fermi level at the valence-band top, the formation energy came out at 1.83 eV or less at a charge of 0. A bound isn't a run's energy, but that of the next charge with a weakly bound carrier added.", "With the Fermi level less than 0.55 eV below the conduction-band bottom its energy is below zero, so it would form until it had pushed the Fermi level back.", "The remaining notes are on the crystal's structure and ground state.", "Learned potentials relaxed some other structures of this formula and put them higher, and DFT didn't calculate them, so one may still be lower."]}, "run_times": {"this_property": ["Our DFT code, r²SCAN single point, 2 runs (16 atoms): 13 s (30 k-points) and 25 s (120 k-points) on 4 vCPUs (Intel Xeon).", "Our DFT code, r²SCAN single point with band energies (16 atoms, 30 k-points, bands at 56 k-points): 8 s on 16 vCPUs (AMD EPYC).", "Our DFT code, r²SCAN single point with band energies, 5 runs (16 atoms): from 12 s (30 k-points, bands at 15 k-points) to 23 s (30 k-points, bands at 29 k-points) on 4 vCPUs, summing to 89 s.", "Our DFT code, HSE06 single point with band energies (16 atoms, 64 k-points, bands at 4 k-points): 4.4 min on 16 vCPUs (AMD EPYC).", "Our DFT code, r²SCAN DFPT Γ-point phonons, permittivity and Born charges with their ground state (16 atoms, 80 k-points, further k-points of its own for the field's response): 1.9 min on 16 vCPUs (AMD EPYC).", "pydefect, finite-size charge corrections, 16 runs: 2 to 4 s each on 4 vCPUs (AMD EPYC), summing to 46 s.", "Its runs, timed or not, include those on the perfect crystal, and any on an element, but not those behind its hull of competing phases."]}}